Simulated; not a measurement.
{"formula": "Li2CdGeBr6", "space_group": "R3", "property": "refractive index and optical absorption", "method": {"name": "r²SCAN+rVV10 by independent particles, moved to HSE06's gap, without excitons, local fields, phonons or spin–orbit coupling", "program": "dft", "known_error": "In our tests on 54 crystals with direct gaps over 1.2 eV, it missed the refractive index measured below the gap by 3% on average, while Abbe numbers were about a quarter too high, and absorption near the edge was often only half the measured."}, "notes": ["The onsets share the error of HSE06's gap. In our tests on 31 oxides and halides of Zn, Cd, Ga, In, Ge, Sn or Sb, HSE06's gap was nearly always narrower than the measured one, by 0.55 eV on average.", "Coordinates of k are in the reciprocal axes of the conventional cell.", "The remaining notes are on the crystal's structure and ground state.", "The gap of a halide in r²SCAN+rVV10 is typically 25 to 35% too narrow, by our tests."], "caution": "Some of these results are doubtful; see the notes after them.", "structure": {"cell": {"a": 6.845, "c": 18.909}, "sites": [["Li", "3a", 0, 0, 0], ["Li", "3a", 0, 0, 0.4999], ["Cd", "3a", 0, 0, 0.1906], ["Ge", "3a", 0, 0, 0.6892], ["Br", "9b", 0.0121, 0.3246, 0.5925], ["Br", "9b", 0.0123, 0.6908, 0.0936]], "relaxed_in": "r²SCAN+rVV10", "starting_structure": "a calculated one from the Alexandria database"}, "values": {"refractive_index_at_long_wavelengths": 2.13, "electronic_permittivity": 4.52, "refractive_index_at_589_nm": 2.23, "refractive_index_at_589_nm_by_polarisation": {"across c": 2.23, "along c": 2.22}, "birefringence_at_long_wavelengths": 0.008, "birefringence_at_589_nm": 0.009, "abbe_number": 15, "onset_of_direct_absorption_at_1_per_μm_eV": 3.65, "onset_above_band_gap_eV": 0.24, "onset_of_direct_absorption_at_10_per_μm_eV": 3.69, "direct_absorption_at_589_nm_per_μm": 0, "efficiency_of_an_ideal_solar_cell_0.5_μm_thick_by_direct_absorption_percent": 0.7}, "ground_state": {"method": "r²SCAN+rVV10", "program": "dft", "energy_above_hull_meV_per_atom": 33, "magnetic_order": "none"}, "notes_on_the_results": {"notes": ["Every transition is moved up by 0.55 eV, which makes the least direct gap 3.65 eV, as in HSE06. The band gap in HSE06 is 3.41 eV, and without phonons nothing is absorbed between the two.", "The transition across r²SCAN+rVV10's least direct gap, at a point near k = (0.45, −0.09, 0.45), is weak: its Kane energy 2|p|²/m is 0.92 eV, as a mean over polarisations (1.2 across c and 0.29 along c). The first transition at that point whose mean Kane energy is 1 eV or more lies 1.24 eV higher. But absorption is strong just above that gap, so the transition across the least direct gap doesn't describe the edge.", "Up to 11 eV, the mean ε₂, smoothed by 0.1 eV, has peaks of 3.0 at 3.9 eV, 7.5 at 4.8 eV, 6.5 at 5.8 eV and 5.2 at 9.2 eV.", "Spin–orbit coupling, which is left out, narrows the band gap by 0.05 eV, and may move the onsets by as much."]}, "run_times": {"this_property": ["HSE06 single point with band energies (10 atoms, 50 k-points, bands at 3 k-points): 38 s on 16 vCPUs (Intel Xeon).", "r²SCAN+rVV10 single point with independent-particle optics (10 atoms, 4×4×4 k-mesh, 88 bands, k·p interpolation between the k-points): 50 s on 4 vCPUs (Intel Xeon).", "r²SCAN+rVV10 single point with independent-particle optics (10 atoms, 4×4×4 k-mesh, 1 k-point for the optics, 21 empty bands): 58 s on 4 vCPUs (Intel Xeon).", "Together these used 17 vCPU-minutes."]}}